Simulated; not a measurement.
{"formula": "Y4AuAl12", "space_group": "Im-3m", "property": "surface energy and work function", "of": {"face": "(1 1 0)", "terminations": ["2 Al, with Y2Al2 at 1.22 Å beneath it as cut", "2 Al, with Y2AuAl2 at 1.53 Å beneath it as cut"]}, "method": {"name": "r²SCAN on a slab", "program": "dft", "known_error": "In our r²SCAN tests, work functions were 0.2 eV too low on average and up to 0.7 (37 faces of 16 crystals), and five elements' mean surface energies within 21% of measurement; compounds' are untested."}, "notes": ["The surface stress is rough: in our test on one face of a metal, it went from 0.8 to 1.9 N/m with the mesh and the thickness.", "The cut breaks 22.6 Y–Al (3.06 to 3.09 Å), 15.1 Al–Al (2.77 to 3.06 Å) and 3.8 Au–Al (2.61 Å) bonds per nm², for the two new faces together.", "The slab's two sides differ, so its energy and stress are their means, and any pair of numbers is in the order of the terminations.", "The slab is bare and stoichiometric. A learned potential (PET-OMat) chose its cut and starting positions, from which r²SCAN relaxed it, with its middle held. A reconstruction may have been missed, and no other thickness was tried.", "The values leave out spin–orbit coupling."], "structure": {"cell": {"a": 8.661}, "sites": [["Y", "8c", 0.25, 0.25, 0.25], ["Au", "2a", 0, 0, 0], ["Al", "12d", 0.25, 0, 0.5], ["Al", "12e", 0.301, 0, 0]], "relaxed_in": "r²SCAN", "starting_structure": "a calculated one from the Alexandria database", "slab": {"atoms": 34, "thickness_A": 12.2, "surface_cell": {"a": 7.5, "b": 7.5, "gamma": 109.5}}}, "values": {"mean_surface_energy_J_per_m2": 1.29, "work_function_eV": [3.92, 4.41], "mean_tensile_surface_stress_averaged_over_directions_N_per_m": 0.3, "outer_atoms_move_out_from_slab_middle_A": [{"Al": -0.12}, {"Al": -0.2}]}, "ground_state": {"method": "r²SCAN", "program": "dft", "energy_above_hull_meV_per_atom": 19, "magnetic_order": "none"}, "notes_on_the_results": {"notes": ["Another cut of this face gives 1.3 J/m², as the mean of its two sides."]}, "run_times": {"this_property": ["The learned potential PET-OMat, first guess at the structure, which DFT may not use (17 atoms): 9 s on 4 vCPUs (AMD EPYC).", "The learned potential PET-OMat, screening and relaxations of candidate slabs, 3 runs (at most 112 atoms): from 82 s (1 face) to 2.0 min (8 faces) on 16 vCPUs, summing to 4.8 min.", "r²SCAN relaxation in a fixed cell, 5 runs (cell with vacuum): from 43 s (51 atoms, 25 k-points, 6 steps) to 6.3 min (102 atoms, 15 k-points, 7 steps) on 16 vCPUs (Intel Xeon), summing to 11 min.", "r²SCAN single point, 10 runs: from 32 s (34 atoms, 352 k-points) to 4.3 min (102 atoms, 28 k-points, cell with vacuum) on 16 vCPUs, summing to 15 min.", "Together these used 8.3 vCPU-hours.", "These runs were for 5 cuts of its faces together."]}}